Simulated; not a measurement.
{"formula": "Tl2RhBr6", "space_group": "Fm-3m", "property": "electric field gradients and quadrupole couplings", "method": {"name": "r²SCAN+rVV10", "program": "dft", "known_error": "In our tests on 74 crystals, none a known magnet or with a U, 83 quadrupole couplings lay typically 10% from the measured ones, but small ones can be far off, and in four salts with nearly degenerate d orbitals Fe's Mössbauer splittings were mostly 1.6 to 3 times too large."}, "notes": ["The gradients are for atoms at rest. Vzz is the tensor's principal value of largest size. A coupling is the size of eQVzz/h, for the isotope's tabulated quadrupole moment Q (Stone, IAEA, INDC(NDS)-0833, 2021).", "Spin–orbit coupling is left out, which can move the gradients at and beside Tl. In our tests it moved some heavy elements' by next to nothing, and Bi's in Bi₂Se₃ by over half.", "The gradients are those of the magnetic state, whose order, uneven filling of the orbitals or slight distortion can give a site a gradient or an asymmetry that the structure's symmetry forbids. Where it makes a site's atoms differ, the largest is given. An NQR line leaves out the hyperfine field of that order, which would split it.", "The remaining notes are on the crystal's structure and ground state.", "Without a U, r²SCAN+rVV10 can turn an insulating oxide or halide with moments into a metal.", "The magnetic orders were compared without spin–orbit coupling, which is strong on Rh, and can change which is lowest.", "r²SCAN+rVV10 can give a metal moments that are too large, or that the real one lacks, and can choose the wrong order."], "caution": "The crystal's structure or ground state is in some doubt; see the notes after the results.", "structure": {"cell": {"a": 10.082}, "sites": [["Tl", "8c", 0.25, 0.25, 0.25], ["Rh", "4a", 0, 0, 0], ["Br", "24e", 0.2443, 0, 0]], "relaxed_in": "r²SCAN+rVV10", "starting_structure": "a calculated one from the Alexandria database"}, "values": {"sites": {"Tl": {"Vzz_1e21_V_per_m2": 0.0}, "Rh": {"Vzz_1e21_V_per_m2": 0.0}, "Br": {"Vzz_1e21_V_per_m2": 37.5, "asymmetry": 0.0, "Vzz_axis": "along ⟨100⟩ (towards a neighbouring Rh)", "isotope": "79Br", "quadrupole_coupling_size_MHz": 280, "highest_NQR_line_MHz": 140}}}, "ground_state": {"method": "r²SCAN+rVV10", "program": "dft", "energy_above_hull_meV_per_atom": 39, "magnetic_order": "ferromagnetic"}, "notes_on_the_results": {"notes": ["Among the atoms of Br, Vzz lies along 3 different directions.", "By Löwdin's projections, Br's p orbital along the axis of Vzz holds 1.55 electrons, and the two across it 1.84 each on average. These counts move charge from anions to cations, so they compare only between sites with like neighbours, and to about 0.03 electron. In our tests such counts followed large changes of a gradient, but not always those of about 10%.", "The remaining notes are on the crystal's structure and ground state.", "The Rh ions lie on a symmetry axis and, by a rough count from the net moment, may have their d level partly filled. Uniform strains that split it led to no clearly lower state, but no run started from a Jahn–Teller distortion that alternates from ion to ion. So r²SCAN+rVV10 could have missed a gap that needs such a distortion, or an order of the orbitals or charges."]}, "run_times": {"this_property": ["r²SCAN+rVV10 single point with electric field gradients, 2 runs (9 atoms, spin-polarised): 30 s (12×12×12 k-mesh) and 33 s (9×9×9 k-mesh) on 16 vCPUs (Intel Xeon).", "r²SCAN+rVV10 single point (9 atoms, 8×8×8 k-mesh, spin-polarised): 23 s on 16 vCPUs (Intel Xeon).", "Together these used 23 vCPU-minutes."]}}